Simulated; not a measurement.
{"fragment": "Rh(C2H4)2(acac)", "formula": "RhC9H15O2", "covered_by": "CH3*, 10 in the cell, or 6.4 a nm²", "abbreviations": {"acac": "acetylacetonate, C5H7O2"}, "face": "Rh(111)", "about": "Part of a network of reactions for the thermal atomic layer deposition of Rh on itself. The slab was cut from the crystal at rev-vdW-DF2's lattice (a = 3.811 Å), and is 6.6 Å thick, with its lowest 50% of atoms held. In rev-vdW-DF2's tests of this slab with Cl, CO and an adatom, a finer k-mesh than the energies' moved an energy of adsorption by up to 0.01 eV (0.6%), a wider cell (where the site was the same) by 0.04 eV (2.1%), and more held layers by 0.06 eV (3.0%), where the percentages are of those energies' mean size. The clean slab has no moment in rev-vdW-DF2, but r²SCAN+rVV10 has a magnetic state that is 3 meV an atom lower, which isn't used.", "method": "Plane-wave PAW DFT in our DFT code. rev-vdW-DF2 made the structures and vibrations, from starts that learned potentials proposed, and r²SCAN+rVV10, optB88-vdW and RPBE are single points on those structures. optB88-vdW is close kin to rev-vdW-DF2, so their agreement shows little. RPBE has no dispersion, so it binds large fragments too weakly, to the slab and to each other. A star marks what is adsorbed. Energies are electronic, with no zero-point energy unless they say so. PET-MAD ran with D3 dispersion. The slab is Rh100, with its lowest 50 atoms held, in a cell of 1.57 nm² by 27.5 Å, with a dipole correction. Its k-mesh is 2×2 shifted for structures and 3×3 for energies, which are extrapolated from a Gaussian smearing of 0.2 eV. Each energy had a search for lower electronic states. rev-vdW-DF2's also tested for a magnet, and the other methods have spin only where it found one. In a bond or a structure the slab's atoms are marked (s) and the layer's (l), and z is from the slab's highest atom under the layer alone. Atoms count as bonded within 1.22 times the sum of their covalent radii plus 0.1 Å, and hollows of different stacking aren't told apart. Wavenumbers are with the slab held still, so by the reduced mass the stretch of a bond to one of its atoms is too low, by up to about half where that atom is much the lighter. The layer is held still too, so the stretch of a heavy atom's bond to one of its light atoms can be several times too low. The layer's copies are spectators, and whatever the equation names is added to them. Every structure has that same count, which stay whole on the slab but are arranged anew, and its energy is taken against the layer alone, as its own search arranged it, which needn't be the lowest way. What is added can squeeze the spectators into the rest of a small cell, which can cost more than on a wide face at this coverage. Only a metal atom that is added, bare or in a complex, may bond to spectators, and not if one of its ligands is their like. Any other bond to one counts as another species, and so as another step. Whether such a layer would form, or last at a process's temperature, isn't tested here.", "the_layer_alone_in_rev-vdW-DF2": {"copies_by_their_bonds": {"C to 1 Rh": 5, "C to 3 Rh": 5}}, "known_errors": ["Against 9 binding energies of H, O and small molecules on Ru, Rh and Ir, derived from measurements, the mean absolute error was 0.33 eV (29% of the mean size) in rev-vdW-DF2, 0.49 (43%) in r²SCAN+rVV10, 0.33 (29%) in optB88-vdW and 0.29 (25%) in RPBE. In rev-vdW-DF2, all of them were too strong. RPBE's error is mostly that of NH₃ and two alkanes, which it binds too weakly or not at all. In rev-vdW-DF2, 7 differences between them of over 0.2 eV (0.61 on average) were 25% off, and 100% had the right sign. So rev-vdW-DF2 missed our pass mark (0.2 eV and 25%, with differences under 50% off and 85% right in sign). Trends between faces are barely tested. No measured case had a halogen, a precursor or a large ligand, or was on Mo or a compound.", "In all 26 whole reactions that were checked against tabulated enthalpies (of metal halides, carbonyls and RuO₄), all four methods put the way from the gaseous precursor to the film too far uphill, by a mean 1.6 to 1.9 eV a molecule (47% to 57% of the mean size). Their spread doesn't show this error, and how it's shared among the steps is unknown.", "That check is of clean faces. Among spectators only two values were checked, water's binding among O on Ru and CO's barrier to burning among O on Rh (with 0.44 of a layer, against the measured 0.5), and the mean absolute error was 0.18 eV (20% of the mean size) in rev-vdW-DF2, 0.33 (37%) in r²SCAN+rVV10, 0.18 (21%) in optB88-vdW and 0.27 (30%) in RPBE. These are too few for a pass.", "A lower arrangement may exist. A fragment that is no step's reactant has seldom had such a start.", "Of 161 random states and tops on covered faces, a search twice as long from another seed found one lower by over 0.1 eV for 29 (18%), by 1.12 eV at most, and only a higher one for 25. It found one for 1 of the 2 that had none.", "In 14 random cases with no spin in the narrower cells, VASP's r²SCAN+rVV10 gave the saddles' heights over their two ends within 0.008 eV of this program's on average (1.0% of their mean size), and 0.04 eV at worst."], "search": "The learned potential PET-MAD relaxed 56 starts, and then 72 changes to the lowest. The starts brought the free molecule down onto the layer or into a hole in it, or took its poses from the clean face, so a lower form may lie behind a barrier. Another learned potential relaxed the lowest again. DFT relaxed 5 of the proposed structures.", "reaction": "Rh(C2H4)2(acac)(g) → Rh(C2H4)2(acac)*", "its_energy_eV": {"covered": {"rev-vdW-DF2": -0.9, "r²SCAN+rVV10": -1.04, "optB88-vdW": -1.3, "RPBE": 0.47, "range": "1.77 eV, 191% of their mean size (0.40 eV without RPBE)", "signs": "differ, but only by RPBE's"}, "clean": {"rev-vdW-DF2": -2.46, "r²SCAN+rVV10": -3.12, "optB88-vdW": -2.48, "RPBE": 0.47}}, "rise_from_the_clean_face_eV": {"rev-vdW-DF2": 1.56, "r²SCAN+rVV10": 2.08, "optB88-vdW": 1.18, "RPBE": 0.0, "range": "2.08 eV, 173% of their mean size (0.90 eV without RPBE)", "signs": "too near zero to tell"}, "entrance": {"about": "A rough estimate of what it costs to get through the layer. PET-MAD pressed the molecule through the layer onto the slab and lifted it off in several ways, and DFT relaxed only the highest point of the lowest one or two, with the height of its centre held and springs that keep its bonds from stretching far, which can raise it. A point whose layer then moved by over 0.8 Å is passed over, so the easiest way in may be lower. It lay 2.0 Å from the slab. That is no saddle, it includes any rearranging of the layer, and the factor has no entropy. In rev-vdW-DF2 it takes 1.5 eV/Å to hold it there, so it's on a steep slope, and the top lies elsewhere. The layer moved by up to 0.6 Å in that relaxation, so a point further in may lie higher.", "above_the_free_molecule_eV": {"r²SCAN+rVV10": 0.31, "optB88-vdW": 0.34, "RPBE": 3.14, "signs": "agree"}, "°C": [200, 300, 400], "log10_Boltzmann_factor": {"rev-vdW-DF2": [-7.1, -5.9, -5.0], "r²SCAN+rVV10": [-3.3, -2.7, -2.3], "optB88-vdW": [-3.7, -3.0, -2.6], "RPBE": [-33.5, -27.7, -23.5], "range": [30.2, 25.0, 21.2], "range_without_RPBE": [3.8, 3.2, 2.7]}}, "in_rev-vdW-DF2": {"bonded": "no bond to the slab", "bonded_on_the_clean_face": "Rh to 2 Rh; C to 1 Rh (×3); O to 1 Rh (×2)", "bonds_to_the_slab_Å": "none, and the nearest contact is 2.68 Å", "own_bonds_Å": {"Rh1–C2": 2.13, "Rh1–C5": 2.12, "C2–C5": 1.4, "Rh1–C8": 2.12, "Rh1–C11": 2.12, "C8–C11": 1.4, "C14–C18": 1.51, "Rh1–O19": 2.04, "C18–O19": 1.28, "C18–C20": 1.41, "C20–C22": 1.4, "C22–C23": 1.51, "Rh1–O27": 2.04, "C22–O27": 1.28}, "bader_charge_e": 0.01, "bader_charges_e": {"Rh1": 0.71, "C2": -0.08, "C5": -0.09, "C8": -0.09, "C11": -0.07, "C14": 0.01, "C18": 0.75, "O19": -1.09, "C20": -0.06, "C22": 0.75, "C23": 0.01, "O27": -1.09}, "work_function_eV": {"the_layer_alone": 4.37, "with_it": 4.22}, "wavenumbers_cm-1": "21 30 38 43 60 67 83 91 97 106 117 147 169 174 200 223 227 257 278 283 408 409 425 438 477 499 536 605 650 674 687 722 782 796 801 911 925 927 931 939 958 971 978 1002 1010 1013 1017 1179 1185 1189 1219 1228 1253 1343 1345 1386 1399 1413 1414 1421 1429 1441 1481 1491 1511 1534 2947 2951 2967 3002 3010 3013 3016 3022 3046 3047 3069 3077 3097 3104 3108", "to_the_nearest_spectators_Å": ["H7–H(l) 2.04", "H9–H(l) 2.22", "H6–H(l) 2.32"], "structure_Å": "Rh1 0.00 0.00 4.54; C2 -2.12 -0.14 4.66; H3 -2.46 -1.15 4.88; H4 -2.47 0.63 5.36; C5 -1.74 0.23 3.36; H6 -1.79 1.27 3.06; H7 -1.76 -0.49 2.53; C8 0.39 -1.90 3.68; H9 1.44 -1.90 3.35; H10 -0.33 -2.17 2.90; C11 0.10 -2.06 5.04; H12 -0.86 -2.46 5.36; H13 0.91 -2.16 5.77; C14 4.14 0.91 5.45; H15 4.52 0.11 4.80; H16 4.26 0.57 6.49; H17 4.72 1.82 5.31; C18 2.67 1.12 5.18; O19 1.99 0.04 5.00; C20 2.16 2.43 5.17; H21 2.88 3.23 5.33; C22 0.81 2.81 5.03; C23 0.44 4.26 5.19; H24 -0.04 4.40 6.18; H25 1.31 4.92 5.13; H26 -0.30 4.54 4.43; O27 -0.18 2.02 4.80; H(l) -2.77 -2.26 2.54; H(l) 3.14 -0.73 2.52; H(l) -1.00 3.38 2.49"}, "notes": ["Rh(C2H4)2(acac)* is bound differently on the clean face (Rh to 2 Rh; C to 1 Rh (×3); O to 1 Rh (×2)), so the two faces' values are of unlike states."], "doubts": ["Some of these results are doubtful; see the notes after them."], "notes_on_the_results": {"doubts": ["On PET-MAD 12 of 112 starts of Rh(C2H4)2(acac)* on the clean face broke up, so it may split as it lands. Its state is only the lowest that stayed whole."]}, "run_times": ["a search for a fragment's layers with the learned potential PET-MAD (200 atoms): 8,396 s on 16 vCPUs (Intel Xeon).", "anneals by molecular dynamics, and relaxations with a learned potential, and not DFT (140 atoms): 121 s on one shared H100.", "relaxations with a learned potential, and not DFT, 2 runs (140 to 167 atoms): 2 s each on one shared H100.", "rev-vdW-DF2 relaxation of a slab in our DFT code, 9 runs (140 to 167 atoms): 254 to 1,926 s each on 16 vCPUs (AMD EPYC, Intel Xeon).", "rev-vdW-DF2 single point on a slab in our DFT code, with a search for lower electronic states, 5 runs (140 to 167 atoms): 64 to 1,740 s each on 16 vCPUs (AMD EPYC, Intel Xeon).", "a search for a fragment's poses with the learned potential PET-MAD (127 atoms): 2,050 s on 16 vCPUs (AMD EPYC).", "a search for a fragment's poses among spectators with the learned potential PET-MAD (167 atoms): 1,931 s on 16 vCPUs (Intel Xeon).", "r²SCAN+rVV10 single point on a slab in our DFT code, with a search for lower electronic states, 4 runs (140 to 167 atoms): 482 to 782 s each on 16 vCPUs (AMD EPYC, Intel Xeon).", "optB88-vdW single point on a slab in our DFT code, with a search for lower electronic states, 4 runs (140 to 167 atoms): 136 to 244 s each on 16 vCPUs (AMD EPYC, Intel Xeon).", "RPBE single point on a slab in our DFT code, with a search for lower electronic states, 4 runs (140 to 167 atoms): 111 to 375 s each on 16 vCPUs (AMD EPYC, Intel Xeon).", "rev-vdW-DF2 force constants of an adsorbate by finite differences in our DFT code, 5 runs (167 atoms): 1,216 to 6,180 s each on 16 vCPUs (AMD EPYC, Intel Xeon).", "rev-vdW-DF2 relaxation with a molecule's height held in our DFT code, with the learned potential PET-MAD choosing the steps, 2 runs (167 atoms): 439 to 624 s each on 16 vCPUs (AMD EPYC).", "a run of our DFT code that needed more memory, 2 runs (140 to 167 atoms): 433 to 711 s each on 16 vCPUs (AMD EPYC, Intel Xeon).", "rev-vdW-DF2 single point on a slab in our DFT code, with a search for lower electronic states, 2 runs (140 to 167 atoms): 709 to 820 s each on 32 vCPUs (AMD EPYC, Intel Xeon)."]}